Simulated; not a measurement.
{"formula": "Rb3Li2YF9", "space_group": "P-3m1", "property": "relaxed structure and formation energy", "method": {"name": "r²SCAN", "program": "dft", "known_error": "On oxides and halides in our tests, it missed measured formation enthalpies by 0.07 eV per atom and volumes by 1% on average. Its competing phases and elements may have used any of our builds. Put on one zero, their energies agreed within 0.13 meV per atom in nine of ten, but about one magnetic run in fifty ended in another state."}, "notes": ["The hull is built from a list of measured and predicted phases of these elements, in the same method. Most of those were relaxed by a learned potential and then loosely by DFT, which in a few left the potential's cell as it was.", "In our tests the cohesive energies of 22 transition metals missed by 0.4 eV per atom on average, and a compound carries its elements' errors in proportion.", "The states at the Fermi level are averaged over about 0.1 eV.", "A label such as Rb1 counts that element's sites, in the structure's order.", "The formation energy is relative to bcc Rb, bcc Li, hcp Y (ferromagnetic in r²SCAN, unlike the real metal; the moments lower that metal by about 40 meV per Y atom) and F₂ molecules.", "Our list of phases has no other structure of this formula, so none was compared.", "r²SCAN can give a metal moments that are too large, or that the real one lacks, and can choose the wrong order."], "caution": "Some of these results are doubtful; see the notes after them.", "values": {"formation_energy_eV_per_atom": -3.188, "energy_above_hull_meV_per_atom": 63, "cohesive_energy_eV_per_atom": 4.35, "band_gap_eV": 0.0, "states_at_fermi_level_per_eV_per_atom": 0.25, "unenhanced_sommerfeld_coefficient_mJ_per_K2_per_mol_of_atoms": 0.59, "density_g_per_cm3": 3.9, "volume_Å3_per_atom": 15.04, "magnetic_order": "ferromagnetic", "kind_of_order_is_decided_in_this_method": false, "net_moment_μB_per_formula_unit": 1.0, "dimensions_of_bonding": 3, "is_polar": false, "nearest_neighbours_Å": {"Li–F": 1.96, "Y–F": 2.16, "Rb–F": 2.87}, "neighbours": {"Rb1": "12 F (6 at 2.94 and 6 at 3.03 Å) [RbF₁₂ cuboctahedron]", "Rb2": "12 F (3 at 2.87, 6 at 2.95 and 3 at 3.19 Å) [RbF₁₂ cuboctahedron]", "Li": "6 F (3 at 1.96 and 3 at 2.22 Å) [LiF₆ octahedron, uneven bonds, angles 83 to 94°]", "Y": "6 F at 2.16 Å [YF₆ octahedron]", "F1": "2 Li at 2.22 Å (180° apart) and 4 Rb (2 at 2.87 and 2 at 2.94 Å)", "F2": "1 Li at 1.96 Å, 1 Y at 2.16 Å and 4 Rb (2 at 2.95, 1 at 3.03 and 1 at 3.19 Å)"}, "shortest_distances_of_other_pairs_Å": {"Rb–Li": 3.51, "Rb–Y": 3.69}, "lowest_mixture_of_other_formulas": [{"formula": "Rb2YF5", "space_group": "Pnma", "share_of_atoms": 0.533, "formation_energy_eV_per_atom": -3.746, "structure_is_by_analogy": true}, {"formula": "LiF", "space_group": "Fm-3m", "share_of_atoms": 0.267, "formation_energy_eV_per_atom": -3.171, "structure_is_from": "the Materials Project"}, {"formula": "RbF2", "space_group": "I4/mmm", "share_of_atoms": 0.2, "formation_energy_eV_per_atom": -2.038, "structure_is_from": "Alexandria"}], "energy_above_that_mixture_meV_per_atom": 63}, "structure": {"cell": {"a": 5.888, "c": 7.514}, "sites": [["Rb", "1a", 0, 0, 0], ["Rb", "2d", "1/3", "2/3", 0.3073], ["Li", "2d", "1/3", "2/3", 0.8097], ["Y", "1b", 0, 0, 0.5], ["F", "3e", 0.5, 0, 0], ["F", "6i", 0.171, 0.829, 0.6696]], "relaxed_in": "r²SCAN", "before_relaxation": {"source": "a calculated one from the Alexandria database", "space_group": "P-3m1", "cell": {"a": 6.015, "c": 7.632}, "sites": [["Rb", "1a", 0, 0, 0], ["Rb", "2d", "1/3", "2/3", 0.3059], ["Li", "2d", "1/3", "2/3", 0.8101], ["Y", "1b", 0, 0, 0.5], ["F", "3e", 0.5, 0, 0], ["F", "6i", 0.1694, 0.8306, 0.6693]]}}, "notes_on_the_results": {"notes": ["DFT reaches this structure both by itself and after a learned potential has taken the relaxation's first steps. No distortion of lower symmetry was looked for, except any that an order of spins or orbitals brings, so the crystal may be unstable against one.", "Through its 6 F, Li shares corners with 3 Li (Li–F–Li 180°) and 3 Y. Through its 6 F, Y shares corners with 6 Li. That count leaves out Rb.", "The magnetic order is undecided, since the lowest states are too close to rank with confidence.", "Its Fermi level lies about 0.2 eV below a gap of about 7.8 eV, with 1 hole between them for every 15 atoms. The crystal's carriers and moments are those of holes in its anions' p bands. A functional without exact exchange spreads such holes too far, and so can a hybrid on the same symmetric structure. A real crystal would probably trap them, on single anions or in bonds between two, and not be a magnetic metal."]}, "run_times": {"relaxation_and_ground_state": ["The learned potential PET-MAD, first guess at the structure, which DFT may not use (15 atoms): 12 s on 4 vCPUs (AMD EPYC).", "r²SCAN single point, 4 runs (15 atoms): from 9 s (36 k-points, spin-polarised) to 19 s (144 k-points, spin-polarised, light settings) on 4 vCPUs (Intel Xeon), summing to 55 s.", "r²SCAN single point, 8 runs (spin-polarised): from 13 s (15 atoms, 486 k-points) to 82 s (30 atoms, 243 k-points) on 16 vCPUs (Intel Xeon), summing to 4.2 min.", "r²SCAN relaxation, 2 runs (15 atoms, spin-polarised): 13 s (100 k-points, 6 steps) and 33 s (240 k-points, 8 steps) on 16 vCPUs (Intel Xeon).", "r²SCAN single point with band energies, 2 runs (15 atoms, 486 k-points, spin-polarised): 15 s (bands at 18 k-points) and 26 s (bands at 117 k-points) on 16 vCPUs (Intel Xeon).", "Together these used 95 vCPU-minutes."]}}